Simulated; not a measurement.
{"material": "amorphous Hf₈₁Al₁₉ oxide", "family": "amorphous high-κ oxides", "design": {"base": "Hf", "second": "Al", "second_percent": 19, "third": null, "third_percent": 0, "fourth": null, "fourth_percent": 0, "nitrogen": 0}, "nominal_atomic_percent": {"Al": 6.54, "Hf": 27.88, "O": 65.58}, "method": "One cell of this glass, which learned potentials quenched from the melt and DFT then relaxed. One cell's values scatter about the glass's. Springs kept the hot anions from pairing. So fast a quench leaves more disorder than a real glass has, and the composition may really crystallise or unmix. VASP then calculated the cells in r²SCAN+rVV10 at one k-point, without spin. A cell counts as relaxed if no force is over 0.15 eV/Å. A learned potential proposes how the ions follow a strain or a field, and directions in which it slides are pinned. That can leave one cell's modulus a fifth too high. The moduli are Voigt's averages, an upper bound. Neighbours are counted within 1.32 times the cation's usual distance to its three nearest anions, and their means are over the cations. The mean bond length averages each kind of bond's median. The formation energy is from the elements' crystals and molecules, whose runs had their own cutoff and k-meshes, with no correction. The electrons' responses are plain r²SCAN's. The spectrum is of independent electrons on a finer mesh, with the empty bands raised by HSE06's shift. Tauc's line is fitted where α is 30,000 to 200,000 per cm, and no gap is given where it ends well below the cells' lowest transitions. The index is at 633 nm, from ε∞ in a finite field, with that spectrum's dispersion.", "check_against_measurements": {"summary": "Against measurements on dense films and bulk glasses of oxides and oxynitrides, this method's mean error, and its root-mean-square error in a change, were: density 1% low and 5% (45 cases); Young's modulus 18% low and 21% (29 cases); index 1% high and 3% (34 cases); dielectric constant κ 3% low and 37% (76 cases); Tauc gap 13% low and 23% (31 cases, and 1 with no value). Over amorphous materials of all sorts, they were 1% high and 2% for 50 bond lengths, and 1% high and 13% for 53 coordination numbers. No formation energy or thermal conductivity was compared.", "properties": {"density": {"bar": "met", "least_change_taken_as_resolved": "12%"}, "Young's modulus": {"bar": "missed, with an error in a change of 21% (23% among films), against a bar of 11% and 64% for predicting no change", "least_change_taken_as_resolved": "26%"}, "refractive index": {"bar": "missed, with an error in a change of 4.1% among films, against a bar of 3.5% and 19% for predicting no change", "least_change_taken_as_resolved": "7%"}, "dielectric constant κ": {"bar": "missed, with an error in a change of 37% (45% among films), against a bar of 15% and 90% for predicting no change", "least_change_taken_as_resolved": "57%"}, "Tauc gap": {"bar": "missed, with an error in a change of 23%, against a bar of 9% and 39% for predicting no change", "least_change_taken_as_resolved": "26%"}, "mean bond length": {"bar": "missed, with an error in a change of 2.7% among films, against a bar of 2% and 22% for predicting no change", "least_change_taken_as_resolved": "4%"}, "mean coordination number": {"bar": "missed, with an error in a change of 13% (15% among films), against a bar of 10% and 69% for predicting no change", "least_change_taken_as_resolved": "17%"}}}, "atoms_in_the_cell": {"Al": 6, "Hf": 28, "O": 65}, "density_g_per_cm3": 8.5, "youngs_modulus_gpa": 158.383, "mean_coordination": 6.029, "mean_bond_length_angstrom": 2.07, "formation_energy_ev_per_atom": -3.646, "static_dielectric_constant": 17.114, "refractive_index": 2.023, "tauc_gap_ev": 5.497, "bulk_modulus_gpa": 142.612, "shear_modulus_gpa": 60.226, "electronic_dielectric_constant": 3.983, "hse06_gap_between_levels_at_gamma_ev": 5.392, "failures": [], "structure_from_the_learned_potential": {"cubic_cell_side_angstrom": 10.711, "positions_angstrom": {"Al": [[1.311, 0.863, 8.797], [3.968, 2.155, 9.913], [0.71, 8.746, 6.896], [10.087, 3.587, 8.136], [7.327, 3.68, 5.934], [0.908, 6.083, 8.446]], "Hf": [[7.744, 10.227, 8.802], [10.406, 9.068, 0.583], [5.148, 1.911, 3.793], [4.46, 4.44, 7.146], [10.018, 0.23, 3.14], [9.724, 1.947, 0.278], [7.124, 0.158, 5.291], [4.404, 0.137, 7.382], [1.188, 5.618, 2.472], [8.992, 5.328, 0.233], [1.234, 8.658, 3.779], [3.244, 7.228, 6.956], [3.061, 8.809, 1.075], [9.541, 3.428, 3.363], [6.523, 7.147, 6.261], [8.657, 7.352, 8.603], [5.939, 6.961, 0.883], [10.527, 0.981, 6.244], [2.303, 3.271, 4.665], [2.139, 1.354, 1.509], [3.317, 5.095, 10.402], [6.43, 3.524, 1.193], [5.116, 8.591, 3.638], [7.049, 2.633, 8.83], [4.62, 5.313, 4.136], [9.649, 6.064, 5.74], [6.84, 10.362, 1.725], [8.783, 7.129, 2.822]], "O": [[0.272, 2.079, 7.993], [6.933, 2.21, 4.886], [6.076, 3.262, 7.231], [5.042, 6.318, 7.601], [3.992, 3.628, 8.904], [3.217, 9.049, 3.292], [3.386, 0.13, 0.678], [5.178, 5.008, 0.512], [0.841, 10.365, 7.572], [0.012, 6.804, 4.103], [8.571, 0.201, 6.714], [1.906, 8.237, 5.645], [2.885, 4.85, 3.205], [9.146, 0.08, 1.172], [3.893, 7.116, 0.139], [9.943, 7.787, 6.843], [6.214, 1.633, 1.974], [1.554, 1.871, 5.745], [9.9, 5.125, 2.151], [5.141, 8.914, 1.453], [4.607, 7.244, 5.187], [5.171, 6.684, 2.785], [0.774, 1.017, 10.471], [6.125, 5.104, 5.563], [8.075, 6.972, 4.737], [0.586, 4.147, 4.02], [3.106, 1.078, 8.7], [7.511, 4.073, 10.113], [6.84, 10.006, 10.487], [9.644, 7.261, 0.905], [1.465, 8.919, 10.557], [9.383, 9.132, 9.456], [8.07, 6.039, 7.162], [1.513, 7.669, 8.017], [4.251, 3.292, 5.241], [7.172, 8.507, 7.805], [8.538, 3.23, 7.36], [5.677, 2.26, 10.311], [7.265, 8.318, 2.298], [8.078, 10.63, 3.555], [1.693, 7.51, 2.141], [7.493, 6.758, 10.122], [9.735, 1.761, 4.526], [5.596, 10.573, 3.435], [3.052, 5.294, 5.878], [10.06, 3.686, 9.947], [8.479, 3.023, 1.597], [0.162, 10.115, 4.93], [8.504, 1.343, 9.473], [4.078, 8.975, 7.445], [8.695, 4.37, 4.915], [10.141, 6.197, 9.391], [0.098, 2.035, 2.139], [4.942, 0.682, 5.618], [2.972, 2.896, 0.434], [1.147, 10.3, 2.264], [9.987, 8.852, 2.777], [5.541, 3.833, 3.021], [1.583, 5.224, 0.593], [7.485, 5.658, 1.728], [2.618, 5.624, 8.543], [0.109, 4.973, 7.227], [6.159, 0.654, 8.103], [3.058, 1.958, 3.256], [6.413, 8.974, 5.295]]}}, "structure_relaxed_by_dft": {"cubic_cell_side_angstrom": 10.659, "positions_angstrom": {"Al": [[1.285, 0.765, 8.805], [3.923, 1.903, 10.058], [0.75, 8.654, 6.904], [10.026, 3.521, 8.102], [7.286, 3.683, 5.917], [0.96, 5.962, 8.444]], "Hf": [[7.736, 10.173, 8.735], [10.414, 9.043, 0.601], [5.083, 1.902, 3.8], [4.318, 4.346, 7.189], [9.95, 0.25, 3.131], [9.649, 1.95, 0.268], [7.065, 0.154, 5.268], [4.355, 0.127, 7.366], [1.17, 5.652, 2.407], [8.947, 5.312, 0.219], [1.23, 8.634, 3.758], [3.273, 7.176, 6.912], [3.052, 8.796, 0.997], [9.489, 3.431, 3.356], [6.531, 7.081, 6.217], [8.66, 7.312, 8.55], [5.892, 6.942, 0.839], [10.463, 0.977, 6.233], [2.258, 3.367, 4.689], [2.084, 1.407, 1.561], [3.31, 4.934, 10.368], [6.397, 3.504, 1.205], [5.11, 8.541, 3.601], [6.954, 2.616, 8.799], [4.608, 5.298, 4.121], [9.674, 6.001, 5.693], [6.802, 10.334, 1.701], [8.72, 7.126, 2.793]], "O": [[0.241, 1.996, 8.009], [6.868, 2.206, 4.893], [6.038, 3.353, 7.219], [5.032, 6.212, 7.535], [3.951, 3.423, 8.922], [3.192, 8.959, 3.209], [3.45, 0.333, 0.597], [5.167, 4.992, 0.483], [0.833, 10.277, 7.522], [0.076, 6.808, 4.046], [8.53, 0.17, 6.677], [1.93, 8.22, 5.625], [2.851, 4.883, 3.153], [9.104, 0.071, 1.153], [3.841, 7.082, 0.143], [9.933, 7.725, 6.794], [6.198, 1.629, 2.01], [1.5, 1.969, 5.761], [9.849, 5.115, 2.124], [5.102, 8.919, 1.407], [4.584, 7.21, 5.152], [5.153, 6.651, 2.744], [0.766, 1.059, 10.469], [6.158, 5.103, 5.445], [8.104, 6.947, 4.718], [0.545, 4.221, 4.029], [3.058, 0.982, 8.69], [7.479, 4.037, 10.077], [6.816, 9.94, 10.416], [9.575, 7.259, 0.882], [1.51, 9.06, 10.391], [9.375, 9.102, 9.408], [8.084, 5.979, 7.116], [1.55, 7.551, 7.998], [4.223, 3.286, 5.252], [7.175, 8.453, 7.742], [8.492, 3.16, 7.31], [5.656, 2.211, 10.324], [7.179, 8.304, 2.323], [8.024, 10.6, 3.533], [1.571, 7.576, 1.981], [7.46, 6.715, 10.052], [9.66, 1.767, 4.52], [5.545, 10.527, 3.433], [2.984, 5.262, 5.829], [10.018, 3.673, 9.899], [8.431, 3.01, 1.605], [0.216, 10.119, 4.86], [8.448, 1.348, 9.42], [4.133, 8.896, 7.439], [8.654, 4.355, 4.907], [10.123, 6.156, 9.343], [0.095, 2.063, 2.154], [4.877, 0.668, 5.597], [2.96, 2.931, 0.515], [1.147, 10.268, 2.203], [9.924, 8.843, 2.768], [5.466, 3.811, 2.997], [1.535, 5.236, 0.518], [7.444, 5.659, 1.719], [2.677, 5.477, 8.469], [0.143, 4.89, 7.205], [6.125, 0.666, 8.048], [2.997, 1.992, 3.292], [6.405, 8.906, 5.245]]}}, "run_times": ["melt and quench on the learned potential PET-MAD-S 1.6, 6 runs (96 to 104 atoms): 3,238 to 9,272 s each on 4 vCPUs (AMD EPYC, Intel Xeon).", "r²SCAN+rVV10 relaxation in VASP, 6 runs (96 to 104 atoms): 256 to 427 s each on 16 vCPUs (AMD EPYC, Intel Xeon).", "r²SCAN response to a field in VASP, 4 runs (96 to 104 atoms): 739 to 1,444 s each on 16 vCPUs (AMD EPYC, Intel Xeon).", "r²SCAN+rVV10 force constants in VASP, 4 runs (96 to 104 atoms): 453 to 1,129 s each on 16 vCPUs (AMD EPYC, Intel Xeon).", "r²SCAN+rVV10 elastic constants in VASP, 6 runs (96 to 104 atoms): 698 to 1,282 s each on 16 vCPUs (AMD EPYC, Intel Xeon).", "HSE06 levels in VASP, 4 runs (96 to 104 atoms): 159 to 341 s each on 16 vCPUs (AMD EPYC, Intel Xeon).", "r²SCAN optical spectrum in VASP, 4 runs (96 to 104 atoms): 460 to 995 s each on 16 vCPUs (AMD EPYC, Intel Xeon)."]}